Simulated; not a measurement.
{"formula": "Rb2TmYTe4", "space_group": "P2/m", "property": "band gap", "method": {"name": "HSE06, without phonons or spin–orbit coupling", "program": "our DFT code", "known_error": "In our tests on six semiconductors with 4f electrons in the core, HSE06's gap was narrower than the measured one, mostly an edge of absorption, by 0.35 eV on average and by up to 0.6."}, "notes": ["Spin–orbit coupling, which is left out, may narrow this gap.", "In our tests on 257 tellurides, it took 0.2 eV off the gap in the median, and up to 0.6.", "Real 4f levels can lie within the gap, and absorb light below it.", "The gap with spin–orbit coupling isn't calculated, since our PAW files with 4f electrons in the core are only scalar-relativistic.", "Coordinates of k are in the reciprocal axes of the conventional cell.", "The remaining notes are on the crystal's structure and ground state.", "Tm is calculated as trivalent, with its 4f electrons held in the core, so their moment and levels are left out. Its PAW file is pslibrary's, regenerated with an added f projector that was set by agreement with VASP.", "Tm's empty 4f level may really lie below the conduction band, and narrow the gap."], "structure": {"cell": {"a": 7.724, "b": 4.458, "c": 8.814, "beta": 106.98}, "sites": [["Rb", "1a", 0, 0, 0], ["Rb", "1e", 0.5, 0.5, 0], ["Tm", "1f", 0, 0.5, 0.5], ["Y", "1g", 0.5, 0, 0.5], ["Te", "2m", 0.23, 0, 0.6997], ["Te", "2n", 0.263, 0.5, 0.2987]], "relaxed_in": "r²SCAN+rVV10", "starting_structure": "a calculated one from the Alexandria database"}, "values": {"band_gap_eV": 1.98, "gap_type": "indirect, but nearly direct", "valence_top_at": "Γ", "conduction_bottom_at": "zone-boundary point k = (0.5, 0.5, −0.5)", "least_direct_gap_eV": 2.0, "least_direct_gap_at": "Γ", "band_gap_with_spin_orbit_eV": null}, "ground_state": {"method": "r²SCAN+rVV10", "program": "our DFT code", "energy_above_hull_meV_per_atom": 0, "band_gap_eV": 1.61, "magnetic_order_without_4f_moments": "none"}, "run_times": {"this_property": ["Our DFT code, HSE06 single point with band energies (8 atoms, 45 k-points, bands at 4 k-points): 2.6 min on 16 vCPUs (Intel Xeon)."]}}